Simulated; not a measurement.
{"formula": "YScMgIn", "space_group": "F-43m", "property": "optical response and colour of a metal", "method": {"name": "r²SCAN", "program": "dft", "known_error": "In our tests on 21 metals, its reflectance near 633 nm missed the measured one by 4 percentage points in the median, but by 19 to 28 in copper, TiN and AuAl₂, and in an earlier test by 38 in VN."}, "notes": ["The spectrum is that of independent particles, without local fields or spin–orbit coupling. The free electrons' damping isn't calculated, but taken as 0.1 eV. The transitions between bands are smeared by 0.1 eV, and their lifetimes, which would smooth peaks and dips, are left out.", "A reflectance is a flat surface's at normal incidence, and the colour is that of its mirror reflection in daylight. They and ε are means over polarisations. The film is free-standing and has that mean ε, and the sunlight is AM1.5G. The sphere is far smaller than the wavelength, and a value for a range is a mean over photon energy.", "These are the figures of the magnetic order that is given, and can change much with that order. The plasma energy and colour can be far off if the moments are false. Its magnetic order, with its orbitals, has less symmetry than the structure, and so adds to any difference between polarisations. Domains, or warmth, would average that part out.", "The lowest plasmon is taken as the first energy at which ε₁ rises through zero with an ε₂ under 2, or under 5 if that zero is sharp. The strongest peak of energy loss can lie far higher. Over 8 eV ε₁ often grazes zero, so the plasmon can be many eV wide, and another zero could have counted. Its energy hasn't been tested against measurement."], "caution": "The crystal's structure or ground state is in some doubt; see the notes after the results.", "values": {"unscreened_plasma_energy_of_free_electrons_eV": 2.7, "lowest_plasmon_eV": 12.42, "interband_onset_eV": null, "reflectance_percent": {"450 nm": 50, "550 nm": 53, "633 nm": 55, "650 nm": 56}, "permittivity_at_633_nm": {"ε1": -1.4, "ε2": 20}, "interband_ε2": {"0.5 eV": 9.7, "0.75 eV": 42, "1 eV": 26, "1.25 eV": 31, "1.5 eV": 27, "2 eV": 19, "3 eV": 12, "5 eV": 7.3}, "plasmonic_quality_−ε1/ε2_at_633_nm": 0.07, "colour_CIELAB": {"L*": 78, "a*": 0, "b*": 3, "C*": 3}, "sunlight_absorbed_by_an_opaque_piece_percent": 45, "daylight_through_a_10_nm_film_percent": 25, "width_of_hyperbolic_range_eV": null, "absorption_of_a_small_sphere_in_water_um2_per_um3": {"400 to 700 nm": 17, "700 to 1350 nm": 4.5}, "mean_interband_ε2_from_800_to_2500_nm": 29}, "structure": {"cell": {"a": 7.315}, "sites": [["Y", "4a", 0, 0, 0], ["Sc", "4b", 0.5, 0.5, 0.5], ["Mg", "4c", 0.25, 0.25, 0.25], ["In", "4d", 0.75, 0.75, 0.75]], "relaxed_in": "r²SCAN", "starting_structure": "a calculated one from the Alexandria database"}, "ground_state": {"method": "r²SCAN", "program": "dft", "energy_above_hull_meV_per_atom": 33, "magnetic_order": "antiferromagnetic", "kind_of_order_is_decided_in_this_method": false}, "notes_on_the_results": {"notes": ["The free electrons' plasma energy is 2.70 eV (2.8 at 5° from b, 2.8 at 5° from a and 2.6 along c). The mean ε₁ first rises through zero at 0.41 eV, but with an ε₂ of 17 that is too damped to count as a plasmon. The lowest zero that is sharp, or has little loss, is the plasmon at 12.42 eV.", "Up to 8 eV, the mean ε₂ of the transitions between bands has local peaks of 43 at 0.8 eV and 7.7 at 5.2 eV. It is already over 1 at 0.3 eV, the lowest energy that is looked at, so no onset is given. A clear window, in which it stays under 1 just above the plasmon, is looked for only where the plasmon lies under 5 eV.", "Between 0.5 and 5 eV, a small sphere of it in water absorbs with its most prominent peak at 4.28 eV, where its cross-section for each volume is 73 μm² per μm³ and ε is −2.4 + 5.8i for the polarisation that absorbs most. The sphere's plasmon needs ε₁ near −3.5 and a small ε₂.", "The order of its spins splits polarisations that the structure makes alike, so its contrast between polarisations and any hyperbolic range may owe something to that order, and aren't given as values.", "The remaining notes are on the crystal's structure and ground state.", "The magnetic order is undecided, since the lowest states are too close to rank with confidence. DFT often gives a metal weak moments that the real one lacks, so this one's may not be real.", "In its magnetic order, a distortion strains the crystal by up to 1.0%, which is averaged out in the structure that is given."]}, "run_times": {"this_property": ["r²SCAN single point with independent-particle optics (8 atoms, 1,372 k-points, 121 bands, k·p interpolation between the k-points, spin-polarised): 94 s on 16 vCPUs (AMD EPYC)."]}}